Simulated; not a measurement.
{"material": "amorphous Ta₁O₁.₅₂N₀.₆₅ on Si₃Ge", "family": "amorphous insulators on silicon, germanium and other cubic channels", "design": {"channel": "Si3Ge", "host": "Ta", "guest": null, "share": 0.4, "nitrogen": 0.3}, "what": "one periodic stack of amorphous Ta₁O₁.₅₂N₀.₆₅ and Si₃Ge(001), with two interfaces", "formula": "Ta36Ge24N28O64Si64", "method": "A stack is periodic, with two abrupt interfaces on Si₃Ge(001), and has no native oxide, interlayer, hydrogen or fixed charge. The insulator has just enough extra anions to take the electrons of the faces' cut bonds. The channel is an unstrained, ordered cell of eight atoms, and not a random alloy. The insulator was melted and quenched between the faces by the learned potential PET-MAD, with every mass set to 25 u, under restraints that keep the channel whole, its back bonds free of anions, the anions apart and the film unpolarised. Then r²SCAN relaxed it for up to about eight steps at one k-point, with the channel's inner planes held, and lined up the two sides by the potentials at their atoms. The insulator's edges are medians over 6 cells of the glass alone, which PET-MAD quenched and r²SCAN relaxed. They are from PBE0 with 1/ε∞ of exact exchange, in one snapshot of PET-MAD's zero-point and 300 K vibrations. The channel's edges are HSE06's at r²SCAN's lattice, with the valence edge raised as spin–orbit coupling raises r²SCAN's. The code is our DFT code, but for the channel's lattice and spin–orbit shift and the glass's ε∞, which are VASP's.", "check_against_measurements": {"summary": "This method failed its check, against internal photoemission from one group on 12 channels and photoemission from seven groups on silicon. Between channels, a change in the insulator's conduction edge over the channel's valence edge was 0.68 eV off (root mean square), where 0.5 was allowed and predicting no change gives 0.70. A change of insulator was 0.69 eV off for electrons, against 0.64, and 0.87 for holes, against 0.92. Without silica, both were about twice as far off as predicting no change. Against internal photoemission, the conduction edges of insulators other than silica lay 0.5 eV too low on silicon, on average, and 0.5 eV too high on germanium. Barriers for holes were 0.7 eV too high on average, and Al₂O₃'s and HfO₂'s on silicon 0.9 to 2.3 eV too high. Nine of the alloy channels weren't compared, SiGe among them. The channel's gap, which the barrier for electrons subtracts, is unchecked, as are the density, the permittivity and the bonds.", "properties": {}}, "caveats": ["The potential feels no long-range field, and it sets where the ions near the interface end up, and so the interface's dipole. Melting eight pairs again in r²SCAN moved their mean barriers by up to 0.7 eV, and the standard errors leave that out.", "A stack has a gap if r²SCAN gives it over 0.3 eV at its one k-point. The others are averaged in, and the mean is unsound if they are the majority.", "By our own rule, a cell is partly crystallised if its cations' strongest Bragg peak is over half a perfect crystal's. Glassy ones have 0.15 to 0.4 of it, and some lie between.", "The hybrid's gaps of these glasses can miss those of real films by about 2 eV either way. Silica's is 9.9 eV against a measured 8.9 (Afanas'ev and Stesmans, 2000)."], "against_photoemission": "This very pair wasn't compared. In the check's Ta₂O₅ on Si, the barrier for holes is 0.53 eV above one group's measured value. Nitrogen moves the valence edge, and this design may miss by another amount.", "this_stack": {"electron_barrier_ev": 0.523, "hole_barrier_ev": 2.381, "r2scan_gap_at_one_k_point_ev": 0.403}, "mean_of_all_stacks": {"electron_barrier_ev": 0.237, "hole_barrier_ev": 2.66, "percent_with_a_gap": 80.0}, "partly_crystallised": false, "strongest_bragg_peak_of_the_cations": 0.266, "mean_atom_of_the_channel_faces": {"bonds_to_insulator_anions": 2.062, "bonds_to_insulator_cations": 0.0, "bonds_along_the_face": 0.0, "share_with_under_four_bonds": 0.0}, "largest_force_left_ev_angstrom": 0.122, "quench_ps": 13.8, "structure_from_learned_potential": {"lattice_angstrom": [[10.99, 0.0, 0.0], [0.0, 10.99, 0.0], [0.0, 0.0, 31.239]], "sites_fractional": [["Si", 0.9825, 0.9824, 0.4389], ["Si", 0.287, 0.2735, 0.4418], ["Si", 0.9934, 0.4796, 0.4426], ["Si", 0.2879, 0.7731, 0.4432], ["Si", 0.4892, 0.9823, 0.4463], ["Si", 0.7984, 0.266, 0.4515], ["Si", 0.493, 0.4771, 0.4375], ["Si", 0.7877, 0.7685, 0.4399], ["Ge", 0.1316, 0.369, 0.3989], ["Si", 0.3898, 0.1265, 0.3994], ["Ge", 0.1329, 0.8712, 0.3999], ["Si", 0.3871, 0.6295, 0.3978], ["Ge", 0.6427, 0.3669, 0.3967], ["Si", 0.8805, 0.1314, 0.3961], ["Ge", 0.6288, 0.8716, 0.4007], ["Si", 0.8894, 0.6236, 0.3973], ["Si", 0.0043, 0.2512, 0.3519], ["Ge", 0.2548, 0.0048, 0.3543], ["Si", 0.0067, 0.751, 0.3527], ["Ge", 0.2528, 0.5049, 0.3537], ["Si", 0.5058, 0.2515, 0.3525], ["Ge", 0.7498, 0.0037, 0.3535], ["Si", 0.5051, 0.7522, 0.3526], ["Ge", 0.7548, 0.5057, 0.3521], ["Si", 0.1236, 0.1264, 0.3078], ["Si", 0.3764, 0.3736, 0.3078], ["Si", 0.1236, 0.6264, 0.3078], ["Si", 0.3764, 0.8736, 0.3078], ["Si", 0.6236, 0.1264, 0.3078], ["Si", 0.8764, 0.3736, 0.3078], ["Si", 0.6236, 0.6264, 0.3078], ["Si", 0.8764, 0.8736, 0.3078], ["Si", 0.9986, 0.0014, 0.2648], ["Si", 0.2514, 0.2486, 0.2648], ["Si", 0.9986, 0.5014, 0.2648], ["Si", 0.2514, 0.7486, 0.2648], ["Si", 0.4986, 0.0014, 0.2648], ["Si", 0.7514, 0.2486, 0.2648], ["Si", 0.4986, 0.5014, 0.2648], ["Si", 0.7514, 0.7486, 0.2648], ["Ge", 0.1236, 0.3736, 0.2209], ["Si", 0.3764, 0.1264, 0.2209], ["Ge", 0.1236, 0.8736, 0.2209], ["Si", 0.3764, 0.6264, 0.2209], ["Ge", 0.6236, 0.3736, 0.2209], ["Si", 0.8764, 0.1264, 0.2209], ["Ge", 0.6236, 0.8736, 0.2209], ["Si", 0.8764, 0.6264, 0.2209], ["Si", 0.9986, 0.2486, 0.1759], ["Ge", 0.2514, 0.0014, 0.1759], ["Si", 0.9986, 0.7486, 0.1759], ["Ge", 0.2514, 0.5014, 0.1759], ["Si", 0.4986, 0.2486, 0.1759], ["Ge", 0.7514, 0.0014, 0.1759], ["Si", 0.4986, 0.7486, 0.1759], ["Ge", 0.7514, 0.5014, 0.1759], ["Si", 0.1236, 0.1264, 0.1319], ["Si", 0.3764, 0.3736, 0.1319], ["Si", 0.1236, 0.6264, 0.1319], ["Si", 0.3764, 0.8736, 0.1319], ["Si", 0.6236, 0.1264, 0.1319], ["Si", 0.8764, 0.3736, 0.1319], ["Si", 0.6236, 0.6264, 0.1319], ["Si", 0.8764, 0.8736, 0.1319], ["Si", 0.9944, 0.0008, 0.0926], ["Si", 0.2509, 0.2526, 0.0889], ["Si", 0.9907, 0.5036, 0.0869], ["Si", 0.259, 0.7405, 0.0906], ["Si", 0.4998, 0.0056, 0.0892], ["Si", 0.754, 0.2476, 0.0882], ["Si", 0.5, 0.5023, 0.0871], ["Si", 0.7431, 0.7559, 0.0865], ["Ge", 0.1132, 0.3643, 0.0444], ["Si", 0.3834, 0.1359, 0.0457], ["Ge", 0.1185, 0.8663, 0.0561], ["Si", 0.3848, 0.6319, 0.0407], ["Ge", 0.6236, 0.3703, 0.045], ["Si", 0.877, 0.1153, 0.0456], ["Ge", 0.6072, 0.8778, 0.0406], ["Si", 0.8634, 0.6318, 0.0418], ["Si", 0.041, 0.1878, 0.0053], ["Ge", 0.2519, 0.9896, 0.0149], ["Si", 0.0207, 0.7374, 0.007], ["Ge", 0.2295, 0.5143, 0.0037], ["Si", 0.5197, 0.2367, 0.9971], ["Ge", 0.7306, 0.0187, 0.9953], ["Si", 0.4479, 0.799, 0.9927], ["Ge", 0.7343, 0.5039, 0.9969], ["N", 0.1507, 0.6897, 0.7446], ["Ta", 0.9044, 0.4039, 0.7629], ["O", 0.4633, 0.2531, 0.539], ["Ta", 0.4452, 0.862, 0.7013], ["O", 0.4793, 0.2733, 0.6983], ["Ta", 0.6205, 0.148, 0.7078], ["Ta", 0.84, 0.8911, 0.7097], ["N", 0.7727, 0.5314, 0.764], ["O", 0.5432, 0.531, 0.4845], ["O", 0.8377, 0.1552, 0.4856], ["Ta", 0.6954, 0.4587, 0.8216], ["O", 0.232, 0.1357, 0.7416], ["N", 0.6296, 0.909, 0.5859], ["N", 0.354, 0.5358, 0.6498], ["O", 0.2783, 0.8573, 0.6992], ["Ta", 0.4025, 0.4391, 0.6984], ["Ta", 0.9454, 0.1066, 0.5321], ["O", 0.7783, 0.0082, 0.9412], ["N", 0.6243, 0.5367, 0.9534], ["O", 0.864, 0.4309, 0.9733], ["O", 0.138, 0.6514, 0.9918], ["N", 0.8426, 0.4279, 0.6241], ["O", 0.9352, 0.282, 0.548], ["Ta", 0.2019, 0.4648, 0.6203], ["O", 0.0534, 0.5004, 0.566], ["O", 0.8975, 0.9647, 0.567], ["O", 0.2465, 0.7072, 0.4882], ["O", 0.5408, 0.5211, 0.7153], ["N", 0.7266, 0.1509, 0.5621], ["O", 0.8875, 0.1861, 0.8855], ["Ta", 0.1066, 0.808, 0.7021], ["O", 0.0629, 0.3326, 0.6408], ["N", 0.0999, 0.6497, 0.9051], ["Ta", 0.6527, 0.1834, 0.8165], ["Ta", 0.4943, 0.9117, 0.549], ["O", 0.8813, 0.8784, 0.4519], ["N", 0.3151, 0.8734, 0.9772], ["N", 0.5129, 0.7865, 0.7524], ["N", 0.7278, 0.6393, 0.6762], ["N", 0.4613, 0.0377, 0.6965], ["O", 0.2725, 0.3222, 0.6773], ["Ta", 0.4182, 0.6563, 0.6045], ["Ta", 0.2053, 0.5667, 0.7804], ["O", 0.3761, 0.8868, 0.458], ["Ta", 0.7932, 0.0485, 0.8809], ["N", 0.0104, 0.9438, 0.7275], ["O", 0.5622, 0.1424, 0.7677], ["N", 0.9207, 0.1438, 0.6332], ["Ta", 0.6676, 0.6365, 0.7343], ["O", 0.246, 0.2256, 0.4893], ["Ta", 0.8937, 0.4362, 0.5659], ["O", 0.5669, 0.5759, 0.7983], ["N", 0.7998, 0.7311, 0.9241], ["O", 0.3111, 0.4657, 0.7485], ["O", 0.4826, 0.3068, 0.9527], ["O", 0.0318, 0.0313, 0.4855], ["N", 0.0869, 0.5725, 0.6468], ["N", 0.5455, 0.0278, 0.4961], ["O", 0.6425, 0.1058, 0.6477], ["Ta", 0.6419, 0.6838, 0.9147], ["O", 0.5663, 0.7621, 0.8608], ["O", 0.6151, 0.1302, 0.9865], ["O", 0.7524, 0.7056, 0.4858], ["Ta", 0.0957, 0.173, 0.6169], ["N", 0.9268, 0.4479, 0.7036], ["O", 0.2497, 0.4668, 0.9496], ["O", 0.0102, 0.8155, 0.9624], ["Ta", 0.6069, 0.1817, 0.5195], ["O", 0.0572, 0.0952, 0.8088], ["Ta", 0.9666, 0.8194, 0.5968], ["Ta", 0.9499, 0.7752, 0.8963], ["Ta", 0.6338, 0.6282, 0.5207], ["Ta", 0.6764, 0.7457, 0.6304], ["O", 0.7545, 0.7921, 0.7469], ["O", 0.7358, 0.273, 0.695], ["O", 0.79, 0.0835, 0.8171], ["O", 0.3839, 0.3836, 0.4519], ["O", 0.5366, 0.7715, 0.5146], ["O", 0.8911, 0.3817, 0.4606], ["Ta", 0.3252, 0.1584, 0.6926], ["Ta", 0.0204, 0.5237, 0.8527], ["O", 0.4336, 0.4964, 0.8894], ["O", 0.3786, 0.8069, 0.5796], ["N", 0.7988, 0.8837, 0.648], ["O", 0.2124, 0.0924, 0.6532], ["O", 0.1166, 0.8902, 0.8963], ["O", 0.976, 0.2173, 0.9607], ["Ta", 0.1897, 0.789, 0.9334], ["N", 0.5927, 0.3344, 0.8469], ["N", 0.5842, 0.6334, 0.5847], ["O", 0.7533, 0.3064, 0.7858], ["O", 0.5391, 0.7766, 0.9527], ["O", 0.1461, 0.0942, 0.9902], ["N", 0.1983, 0.5067, 0.844], ["O", 0.8872, 0.911, 0.8667], ["O", 0.3314, 0.7147, 0.9087], ["Ta", 0.2704, 0.5542, 0.8976], ["O", 0.3766, 0.0426, 0.564], ["O", 0.014, 0.4139, 0.9002], ["O", 0.7674, 0.5131, 0.5363], ["N", 0.1109, 0.1118, 0.5593], ["O", 0.0631, 0.7514, 0.5506], ["N", 0.2398, 0.2938, 0.5906], ["O", 0.0658, 0.5382, 0.4837], ["Ta", 0.9206, 0.5808, 0.6631], ["O", 0.9408, 0.7278, 0.6987], ["Ta", 0.2913, 0.1872, 0.5474], ["Ta", 0.0604, 0.1031, 0.754], ["Ta", 0.8912, 0.323, 0.9258], ["O", 0.6763, 0.545, 0.8743], ["O", 0.9357, 0.675, 0.8464], ["Ta", 0.1539, 0.6208, 0.5297], ["O", 0.7179, 0.3154, 0.9219], ["O", 0.8645, 0.4341, 0.8378], ["O", 0.6673, 0.2928, 0.4789], ["O", 0.9616, 0.2371, 0.737], ["O", 0.7463, 0.0331, 0.7217], ["O", 0.8623, 0.6793, 0.606], ["O", 0.3255, 0.6813, 0.8116], ["Ta", 0.487, 0.72, 0.8094], ["Ta", 0.8868, 0.3027, 0.6648], ["N", 0.0416, 0.4844, 0.7872], ["Ta", 0.5716, 0.4045, 0.9114], ["Ta", 0.7468, 0.0383, 0.6082], ["N", 0.5094, 0.7663, 0.6542], ["N", 0.2787, 0.5711, 0.5713], ["O", 0.6266, 0.0933, 0.8705], ["N", 0.0766, 0.8389, 0.6388]]}, "structure_after_r2scan": {"lattice_angstrom": [[10.99, 0.0, 0.0], [0.0, 10.99, 0.0], [0.0, 0.0, 31.239]], "sites_fractional": [["Si", 0.973, 0.9779, 0.4404], ["Si", 0.277, 0.2725, 0.4397], ["Si", 0.9777, 0.4815, 0.4399], ["Si", 0.2778, 0.7704, 0.4393], ["Si", 0.4783, 0.9777, 0.4424], ["Si", 0.7843, 0.2662, 0.4451], ["Si", 0.4842, 0.4723, 0.4337], ["Si", 0.774, 0.7677, 0.4366], ["Ge", 0.1214, 0.3691, 0.3984], ["Si", 0.3823, 0.127, 0.3982], ["Ge", 0.1235, 0.8718, 0.3994], ["Si", 0.3815, 0.6281, 0.3964], ["Ge", 0.6366, 0.3666, 0.3949], ["Si", 0.8774, 0.1274, 0.3964], ["Ge", 0.6197, 0.8711, 0.3977], ["Si", 0.8807, 0.6256, 0.3953], ["Si", 0.9998, 0.247, 0.3514], ["Ge", 0.2509, 0.0023, 0.3535], ["Si", 0.0028, 0.7501, 0.3517], ["Ge", 0.2488, 0.5016, 0.3529], ["Si", 0.5024, 0.2492, 0.3515], ["Ge", 0.7492, 0.002, 0.3524], ["Si", 0.5005, 0.7487, 0.3508], ["Ge", 0.7513, 0.5037, 0.3507], ["Si", 0.1236, 0.1264, 0.3078], ["Si", 0.3764, 0.3736, 0.3078], ["Si", 0.1236, 0.6264, 0.3078], ["Si", 0.3764, 0.8736, 0.3078], ["Si", 0.6236, 0.1264, 0.3078], ["Si", 0.8764, 0.3736, 0.3078], ["Si", 0.6236, 0.6264, 0.3078], ["Si", 0.8764, 0.8736, 0.3078], ["Si", 0.9986, 0.0014, 0.2648], ["Si", 0.2514, 0.2486, 0.2648], ["Si", 0.9986, 0.5014, 0.2648], ["Si", 0.2514, 0.7486, 0.2648], ["Si", 0.4986, 0.0014, 0.2648], ["Si", 0.7514, 0.2486, 0.2648], ["Si", 0.4986, 0.5014, 0.2648], ["Si", 0.7514, 0.7486, 0.2648], ["Ge", 0.1236, 0.3736, 0.2209], ["Si", 0.3764, 0.1264, 0.2209], ["Ge", 0.1236, 0.8736, 0.2209], ["Si", 0.3764, 0.6264, 0.2209], ["Ge", 0.6236, 0.3736, 0.2209], ["Si", 0.8764, 0.1264, 0.2209], ["Ge", 0.6236, 0.8736, 0.2209], ["Si", 0.8764, 0.6264, 0.2209], ["Si", 0.9986, 0.2486, 0.1759], ["Ge", 0.2514, 0.0014, 0.1759], ["Si", 0.9986, 0.7486, 0.1759], ["Ge", 0.2514, 0.5014, 0.1759], ["Si", 0.4986, 0.2486, 0.1759], ["Ge", 0.7514, 0.0014, 0.1759], ["Si", 0.4986, 0.7486, 0.1759], ["Ge", 0.7514, 0.5014, 0.1759], ["Si", 0.1236, 0.1264, 0.1319], ["Si", 0.3764, 0.3736, 0.1319], ["Si", 0.1236, 0.6264, 0.1319], ["Si", 0.3764, 0.8736, 0.1319], ["Si", 0.6236, 0.1264, 0.1319], ["Si", 0.8764, 0.3736, 0.1319], ["Si", 0.6236, 0.6264, 0.1319], ["Si", 0.8764, 0.8736, 0.1319], ["Si", 0.9938, 0.0006, 0.0924], ["Si", 0.2513, 0.2523, 0.0886], ["Si", 0.992, 0.5009, 0.0867], ["Si", 0.2577, 0.7408, 0.0901], ["Si", 0.5012, 0.0055, 0.089], ["Si", 0.7534, 0.2482, 0.0882], ["Si", 0.5, 0.5023, 0.087], ["Si", 0.7433, 0.7554, 0.0864], ["Ge", 0.1151, 0.3647, 0.0431], ["Si", 0.3832, 0.1338, 0.0454], ["Ge", 0.117, 0.8662, 0.055], ["Si", 0.3843, 0.6308, 0.0398], ["Ge", 0.6223, 0.3701, 0.0444], ["Si", 0.8776, 0.1171, 0.0453], ["Ge", 0.6084, 0.8774, 0.0397], ["Si", 0.8629, 0.6296, 0.0419], ["Si", 0.0417, 0.1888, 0.0051], ["Ge", 0.2524, 0.9881, 0.0145], ["Si", 0.0198, 0.7337, 0.0067], ["Ge", 0.2316, 0.5128, 0.0026], ["Si", 0.5203, 0.234, 0.9974], ["Ge", 0.7319, 0.0205, 0.9958], ["Si", 0.4501, 0.7947, 0.9925], ["Ge", 0.734, 0.5024, 0.9965], ["N", 0.1453, 0.702, 0.7508], ["Ta", 0.9063, 0.3924, 0.7639], ["O", 0.4561, 0.2292, 0.5398], ["Ta", 0.4343, 0.8403, 0.6984], ["O", 0.4657, 0.2518, 0.693], ["Ta", 0.6049, 0.1278, 0.7026], ["Ta", 0.8301, 0.8738, 0.7044], ["N", 0.764, 0.5222, 0.7605], ["O", 0.5407, 0.515, 0.4812], ["O", 0.8496, 0.1702, 0.4816], ["Ta", 0.6905, 0.4547, 0.8195], ["O", 0.2159, 0.0939, 0.7423], ["N", 0.6012, 0.8995, 0.5786], ["N", 0.3456, 0.5095, 0.6438], ["O", 0.2694, 0.8281, 0.6917], ["Ta", 0.3879, 0.4186, 0.6947], ["Ta", 0.9236, 0.1102, 0.5317], ["O", 0.7787, 0.0065, 0.9409], ["N", 0.6262, 0.5333, 0.951], ["O", 0.8629, 0.428, 0.9731], ["O", 0.1392, 0.6511, 0.9905], ["N", 0.8253, 0.4211, 0.6221], ["O", 0.9097, 0.2911, 0.5471], ["Ta", 0.1908, 0.4532, 0.6111], ["O", 0.0552, 0.4942, 0.564], ["O", 0.8879, 0.9556, 0.5678], ["O", 0.2327, 0.7072, 0.4845], ["O", 0.5285, 0.5004, 0.7116], ["N", 0.7328, 0.1248, 0.5553], ["O", 0.8855, 0.1852, 0.8845], ["Ta", 0.0946, 0.7953, 0.703], ["O", 0.0489, 0.3313, 0.6303], ["N", 0.0997, 0.6458, 0.9018], ["Ta", 0.6563, 0.1761, 0.8132], ["Ta", 0.4637, 0.8936, 0.5425], ["O", 0.8666, 0.8763, 0.4497], ["N", 0.3158, 0.8694, 0.9767], ["N", 0.5002, 0.7694, 0.7506], ["N", 0.7214, 0.6133, 0.6736], ["N", 0.4521, 0.0157, 0.6958], ["O", 0.2501, 0.2989, 0.6885], ["Ta", 0.4085, 0.6392, 0.6017], ["Ta", 0.202, 0.5653, 0.7804], ["O", 0.3645, 0.8844, 0.4552], ["Ta", 0.7937, 0.0458, 0.8812], ["N", 0.9937, 0.9291, 0.7272], ["O", 0.567, 0.132, 0.764], ["N", 0.9222, 0.1324, 0.637], ["Ta", 0.6532, 0.6184, 0.731], ["O", 0.2364, 0.229, 0.4881], ["Ta", 0.8858, 0.4451, 0.5655], ["O", 0.556, 0.5628, 0.7959], ["N", 0.7992, 0.7278, 0.9214], ["O", 0.3024, 0.4754, 0.7434], ["O", 0.4824, 0.3045, 0.9526], ["O", 0.0138, 0.0151, 0.4891], ["N", 0.0858, 0.5604, 0.6479], ["N", 0.5357, 0.012, 0.4927], ["O", 0.6298, 0.0877, 0.6414], ["Ta", 0.641, 0.6811, 0.9131], ["O", 0.5665, 0.757, 0.8581], ["O", 0.6168, 0.1306, 0.9846], ["O", 0.7308, 0.7093, 0.4828], ["Ta", 0.0874, 0.1663, 0.6182], ["N", 0.9255, 0.4128, 0.7013], ["O", 0.2476, 0.4657, 0.9479], ["O", 0.0059, 0.8069, 0.9612], ["Ta", 0.5976, 0.1621, 0.5172], ["O", 0.0778, 0.0296, 0.8157], ["Ta", 0.9533, 0.8105, 0.5974], ["Ta", 0.9509, 0.7743, 0.8953], ["Ta", 0.6218, 0.6195, 0.5168], ["Ta", 0.6689, 0.7132, 0.6287], ["O", 0.7407, 0.7788, 0.741], ["O", 0.7195, 0.2565, 0.6909], ["O", 0.7979, 0.084, 0.8149], ["O", 0.3744, 0.3819, 0.4491], ["O", 0.5039, 0.7496, 0.511], ["O", 0.8682, 0.3899, 0.455], ["Ta", 0.3095, 0.1361, 0.6945], ["Ta", 0.0165, 0.5254, 0.8509], ["O", 0.4321, 0.4913, 0.8876], ["O", 0.3632, 0.7936, 0.5811], ["N", 0.7867, 0.8583, 0.6408], ["O", 0.2139, 0.0784, 0.6503], ["O", 0.1161, 0.8879, 0.8991], ["O", 0.9811, 0.2159, 0.9592], ["Ta", 0.1907, 0.7848, 0.9352], ["N", 0.5954, 0.3265, 0.8456], ["N", 0.5754, 0.618, 0.5817], ["O", 0.7461, 0.3034, 0.7825], ["O", 0.5397, 0.7737, 0.9517], ["O", 0.1472, 0.0949, 0.9905], ["N", 0.1924, 0.495, 0.8424], ["O", 0.8871, 0.9098, 0.8657], ["O", 0.33, 0.7085, 0.9098], ["Ta", 0.2673, 0.5511, 0.8956], ["O", 0.3413, 0.0212, 0.553], ["O", 0.0029, 0.416, 0.898], ["O", 0.76, 0.5154, 0.5336], ["N", 0.091, 0.1255, 0.5587], ["O", 0.0535, 0.7451, 0.5505], ["N", 0.2482, 0.2864, 0.5922], ["O", 0.0444, 0.5394, 0.4828], ["Ta", 0.923, 0.5604, 0.6633], ["O", 0.9352, 0.7091, 0.6979], ["Ta", 0.2765, 0.1803, 0.5451], ["Ta", 0.0513, 0.0721, 0.7639], ["Ta", 0.8898, 0.3204, 0.9262], ["O", 0.6736, 0.5416, 0.8717], ["O", 0.9328, 0.6765, 0.8447], ["Ta", 0.1424, 0.621, 0.526], ["O", 0.7167, 0.3134, 0.9213], ["O", 0.8644, 0.4317, 0.8323], ["O", 0.6515, 0.2662, 0.475], ["O", 0.9751, 0.227, 0.761], ["O", 0.7353, 0.0134, 0.7141], ["O", 0.8662, 0.6518, 0.6046], ["O", 0.3206, 0.6721, 0.8157], ["Ta", 0.4816, 0.7094, 0.8089], ["Ta", 0.8652, 0.2912, 0.6601], ["N", 0.037, 0.4921, 0.7841], ["Ta", 0.5693, 0.3994, 0.9106], ["Ta", 0.7226, 0.0057, 0.6013], ["N", 0.5067, 0.7442, 0.6523], ["N", 0.2733, 0.5645, 0.5658], ["O", 0.6287, 0.0836, 0.8669], ["N", 0.0596, 0.842, 0.6392]]}, "definitions": "The barrier for holes is the channel's valence edge less the insulator's, and that for electrons is the insulator's conduction edge less the channel's. By our own rule, the glass's valence edge passes over one filled level for every 20 anions, which in oxides usually puts it 0.2 to 0.7 eV under the highest, and with nitrogen can put it further. Its conduction edge passes over up to as many empty levels that are spread over fewer than ten atoms.", "run_times": ["r²SCAN and HSE06 on the channel's crystal in our DFT code (8 atoms): 120 s on 16 vCPUs (Intel Xeon).", "melt, quench and vibrations of the glass with PET-MAD, 6 runs (98 atoms): 1,614 to 2,679 s each on 4 vCPUs (AMD EPYC).", "r²SCAN relaxation of the glass in our DFT code, 6 runs (98 atoms): 198 to 735 s each on 16 vCPUs (AMD EPYC, Intel Xeon).", "levels of the glass in our DFT code, once with HSE06 and twice with dielectric-dependent PBE0, 6 runs (98 atoms): 195 to 745 s each on 16 vCPUs (AMD EPYC, Intel Xeon).", "melt and quench of the insulator on the channel with PET-MAD, 10 runs (216 atoms): 876 to 1,719 s each on 16 vCPUs (AMD EPYC).", "r²SCAN relaxation of the stack in our DFT code, 10 runs (216 atoms): 180 to 550 s each on 16 vCPUs (AMD EPYC, Intel Xeon)."]}